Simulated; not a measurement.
{"formula": "Y2SiO5", "space_group": "C2/c", "property": "the electronic permittivity and Born charges in a chosen functional, on the same structure", "method": {"name": "the electrons' response, starting from the crystal as relaxed in r²SCAN", "program": "our DFT code", "settings": {"functional": "r2scan"}, "run_in": "r²SCAN", "as_run": ["Our DFT code calculated the response to a field by perturbation theory in r²SCAN, on the structure from r²SCAN."], "by_quantity": ["birefringence: r²SCAN, on the structure from r²SCAN, of the electrons alone, at long wavelengths; in size", "electronic permittivity: r²SCAN, on the structure from r²SCAN", "refractive index: r²SCAN, on the structure from r²SCAN, of the electrons alone, at long wavelengths"], "in_general": "Perturbation theory in the chosen functional, with no U, gives the electrons' response to a uniform field, with local fields and exchange and correlation. The structure and magnetic order stay the ground state's, so a difference between functionals is the electrons' alone. Against about 20 crystals' measurements, the mean permittivity in PBEsol was typically 10% high, in r²SCAN 4% high and in HSE06 2% off, more at narrow gaps. Our DFT code, or in a repeat VASP, gives the permittivity and the Born charges, and our own scripts impose the crystal's symmetry and the charges' sum rule, and take square roots for the indices."}, "notes": ["Our DFT code calculated the response to a field by perturbation theory in r²SCAN, on the structure from r²SCAN."], "values": {"electronic_permittivity_in_r²SCAN": 3.3, "refractive_index_in_r²SCAN": 1.817, "birefringence_in_r²SCAN": 0.027}, "structure": {"cell": {"a": 14.434, "b": 6.736, "c": 10.424, "beta": 122.21}, "sites": [["Y", "8f", 0.0366, 0.2446, 0.4652], ["Y", "8f", 0.1415, 0.1237, 0.8351], ["Si", "8f", 0.1814, 0.4094, 0.3076], ["O", "8f", 0.0179, 0.0955, 0.8976], ["O", "8f", 0.0896, 0.4984, 0.1419], ["O", "8f", 0.1191, 0.2131, 0.3203], ["O", "8f", 0.2037, 0.1465, 0.6752], ["O", "8f", 0.2005, 0.4322, 0.9375]], "relaxed_in": "r²SCAN", "starting_structure": "a measured one from the Crystallography Open Database"}, "notes_on_the_results": {"notes": ["Electronic permittivity ε∞, with the ions held: 3.27 along b, and from 3.27 to 3.37 in the plane of a and c, with a mean of 3.30. Well below the gap and above the vibrations, the mean gives a refractive index of 1.817, and the birefringence is 0.027.", "Born charges in e, as means over directions, with their range over an element's sites: Y +3.69 to +3.74, Si +3.23, O −2.37 to −2.05."]}, "run_times": {"this_calculation": ["Our DFT code, r²SCAN single point (32 atoms, 30 k-points): 26 s on 4 vCPUs (Intel Xeon).", "Our DFT code, r²SCAN DFPT permittivity and Born charges with their ground state (32 atoms, 30 k-points): 2.0 min on 16 vCPUs (AMD EPYC).", "Together these used 35 vCPU-minutes."]}}